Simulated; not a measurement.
{"formula": "CePtCl6", "space_group": "C2/m", "property": "orbital make-up of the electronic states", "method": {"name": "r²SCAN+rVV10, with Löwdin's projections of the states", "program": "our DFT code", "known_error": "In our tests on 61 crystals, our DFT code and VASP agreed within 0.05 eV on a centre and 1 point on a share nine times in ten, but another choice of orbitals often changes a share by 10 to 60% of itself, and typically moves a centre by 0.1 eV, or by 0.3 for an early metal's d and 0.7 for a metal's p."}, "notes": ["Our DFT code projects the states on free atoms' orbitals, made orthogonal by Löwdin's method, and our own script averages over energy, so counts and shares are approximate.", "A shell's centre is the mean energy of the middle 80% of its filled states, over all its element's atoms, and its marks are the means around their 10% and 90% points. Its count includes its share of the bonds, so a formally empty shell has one too.", "Energies are from the valence-band top, and states are counted down to −12 eV, or −17 for Ce 5d and Cl 3p. A shell may have gaps between its marks, so its centre is a mean and needn't be a level. Weight in a distant band can pull a mark far out, and the centre too.", "The shares of the highest filled and the lowest empty state are means over any states that are degenerate with them. Those within 0.3 eV can differ, since a flatter band nearby can outweigh that state.", "The rest of the states lies in shells that aren't named, such as most elements' outer s, or in no orbital, as between the atoms. Most metals' empty p shells aren't projected on, so their neighbours' counts and shares take in part of that weight.", "The d shell of Ce is wide enough to take in part of the neighbours' states, so its weight in the filled states can be too high.", "These states are calculated without spin–orbit coupling, which would split Ce 4f and Pt 5d.", "The remaining notes are on the crystal's structure and ground state.", "With spin–orbit coupling a gap in r²SCAN+rVV10 is usually too narrow, so it needn't be nearer the real one than the gap without."], "caution": "The crystal's structure or ground state is in some doubt; see the notes after the results.", "values": {"filled_shells": {"Ce 5d": {"electrons_per_atom": 1.9, "centre_eV": null, "lower_mark_eV": null, "upper_mark_eV": -1.6}, "Ce 4f": {"electrons_per_atom": 1.0, "centre_eV": -1.43, "lower_mark_eV": -2.7, "upper_mark_eV": -0.1}, "Pt 5d": {"electrons_per_atom": 8.5, "centre_eV": -1.84, "lower_mark_eV": -5.2, "upper_mark_eV": -0.2}, "Cl 3p": {"electrons_per_atom": 5.3, "centre_eV": -2.72, "lower_mark_eV": -4.8, "upper_mark_eV": -1.1}}, "shares_within_0.3_eV_of_the_valence_band_top_percent": {"Pt 5d": 61, "Cl 3p": 22, "Ce 4f": 8, "Ce 5d": 2, "the rest": 8}, "shares_within_0.3_eV_of_the_conduction_band_bottom_percent": {"Ce 4f": 96, "Cl 3p": 3, "Pt 5d": 1}, "shares_of_the_highest_filled_state_percent": {"Pt 5d": 55, "Cl 3p": 21, "Ce 4f": 16, "the rest": 8}, "shares_of_the_lowest_empty_state_percent": {"Ce 4f": 100}}, "structure": {"cell": {"a": 6.724, "b": 10.458, "c": 7.293, "beta": 121.85}, "sites": [["Ce", "2a", 0, 0, 0], ["Pt", "2c", 0, 0, 0.5], ["Cl", "4i", 0.4415, 0, 0.2243], ["Cl", "8j", 0.0152, 0.1648, 0.7204]], "relaxed_in": "r²SCAN+rVV10", "starting_structure": "a calculated one from the Alexandria database"}, "ground_state": {"method": "r²SCAN+rVV10", "program": "our DFT code", "energy_above_hull_meV_per_atom": 122, "magnetic_order": "none"}, "notes_on_the_results": {"notes": ["Part of Ce 5d lies far down, among the s bands, which pull its lower mark down to −15.0 eV, and can pull its centre too, which comes out at −4.89 eV, so neither is given as a value.", "The remaining notes are on the crystal's structure and ground state.", "In our tests on compounds of Rh, Ir, Pd, Pt or Au with oxygen or a halogen, so narrow a gap in r²SCAN+rVV10 was typically 45 to 65% narrower than HSE06's, which may itself be too wide."]}, "run_times": {"this_property": ["Our DFT code, r²SCAN+rVV10 single point with density of states (8 atoms, 180 k-points, 1,089-point k-mesh for the density of states): 31 s on 16 vCPUs (Intel Xeon)."]}}